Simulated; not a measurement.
{"formula": "Ti3RhC2", "space_group": "P6_3/mmc", "property": "relaxed structure and formation energy", "method": {"name": "r²SCAN", "program": "dft", "known_error": "On alloys and other crystals with few anions or none in our tests, it missed measured formation enthalpies by 0.05 eV per atom and volumes by 1.5% on average. Its competing phases and elements may have used any of our builds. Put on one zero, their energies agreed within 0.13 meV per atom in nine of ten, but about one magnetic run in fifty ended in another state."}, "notes": ["A learned potential took the relaxation's first steps, and DFT finished it. No distortion of lower symmetry was looked for, except any that an order of spins or orbitals brings, so the crystal may be unstable against one.", "The hull is built from a list of measured and predicted phases of these elements, in the same method. Most of those were relaxed by a learned potential and then loosely by DFT, which in a few left the potential's cell as it was.", "In our tests the cohesive energies of 22 transition metals missed by 0.4 eV per atom on average, and a compound carries its elements' errors in proportion.", "The states at the Fermi level are averaged over about 0.1 eV.", "A label such as Ti1 counts that element's sites, in the structure's order.", "The formation energy is relative to ω-Ti (lower in r²SCAN than its usual form), fcc Rh and graphite.", "Our list of phases has no other structure of this formula, so none was compared."], "values": {"formation_energy_eV_per_atom": -0.895, "energy_above_hull_meV_per_atom": 50, "cohesive_energy_eV_per_atom": 6.68, "band_gap_eV": 0.0, "states_at_fermi_level_per_eV_per_atom": 0.31, "unenhanced_sommerfeld_coefficient_mJ_per_K2_per_mol_of_atoms": 0.72, "density_g_per_cm3": 6.32, "volume_Å3_per_atom": 11.85, "magnetic_order": "none", "dimensions_of_bonding": 3, "is_polar": false, "nearest_neighbours_Å": {"Ti–C": 2.09, "Ti–Rh": 2.68}, "neighbours": {"Ti1": "6 C at 2.18 Å and 12 Ti (6 at 2.99 and 6 at 3.04 Å) [TiC₆ octahedron]", "Ti2": "3 C at 2.09 Å, 3 Rh at 2.68 Å and 9 Ti (3 at 2.99 and 6 at 3.04 Å)", "Rh": "6 Ti at 2.68 Å and 6 Rh at 3.04 Å [anticuboctahedron]", "C": "6 Ti (3 at 2.09 and 3 at 2.18 Å) [CTi₆ octahedron]"}, "lowest_mixture_of_other_formulas": [{"formula": "Ti6C5", "space_group": "C2/m", "share_of_atoms": 0.733, "formation_energy_eV_per_atom": -0.984, "structure_is_from": "Alexandria"}, {"formula": "Ti3Rh5", "space_group": "Pbam", "share_of_atoms": 0.267, "formation_energy_eV_per_atom": -0.838, "structure_is_from": "the Materials Project"}], "energy_above_that_mixture_meV_per_atom": 50}, "structure": {"cell": {"a": 3.041, "c": 17.756}, "sites": [["Ti", "2a", 0, 0, 0], ["Ti", "4f", "1/3", "2/3", 0.1362], ["Rh", "2b", 0, 0, 0.25], ["C", "4f", "1/3", "2/3", 0.5728]], "relaxed_in": "r²SCAN", "before_relaxation": {"source": "a calculated one, made by putting other elements into a structure from the Materials Project or the Crystallography Open Database and relaxing it with the learned potential PET-OMat", "space_group": "P6_3/mmc", "cell": {"a": 3.044, "c": 17.973}, "sites": [["Ti", "2a", 0, 0, 0], ["Ti", "4f", "1/3", "2/3", 0.1352], ["Rh", "2b", 0, 0, 0.25], ["C", "4f", "1/3", "2/3", 0.5721]]}}, "notes_on_the_results": {"notes": ["Through its 6 C, Ti1 shares edges with 12 Ti, and corners with 6 Ti (Ti–C–Ti 176°). Through its 3 C, Ti2 shares edges with 3 Ti, and corners with 9 Ti (Ti–C–Ti 94 to 176°). That count leaves out Rh.", "No lower state came from starting with parallel or opposed spins."]}, "run_times": {"relaxation_and_ground_state": ["r²SCAN single point, 7 runs: from 6 s (12 atoms, 288 k-points, light settings) to 1.9 min (24 atoms, 144 k-points, spin-polarised, light settings) on 4 vCPUs, summing to 4.2 min.", "r²SCAN single point, 2 runs (12 atoms): 7 s (288 k-points, spin-polarised, light settings) and 7 s (768 k-points) on 16 vCPUs (AMD EPYC).", "r²SCAN relaxation, 2 runs (12 atoms): 13 s (432 k-points, 5 steps) and 40 s (768 k-points, 4 steps) on 4 vCPUs.", "r²SCAN single point with band energies (12 atoms, 507 k-points, bands at 162 k-points): 12 s on 4 vCPUs (AMD EPYC 9R45).", "Together these used 25 vCPU-minutes."]}}